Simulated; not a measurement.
{"subject": "Segregation of Cu in place of Al to the coincidence interface of Al-terminated θ-CuAl2(001) with O-terminated α-quartz SiO2(0001)", "series": ["Guests in place of Al at the coincidence interface of Al-terminated θ-CuAl2(001) with O-terminated α-quartz SiO2(0001), in which the guest changes", "Cu in place of Al at the interfaces of CuAl2 (θ phase), in which the other material or the faces that meet changes"], "method": "Plane-wave PAW r²SCAN, at a cutoff of 540 eV, with no spin–orbit coupling, zero-point energy or entropy. The periodic cell has 175 sites and one guest for every 1.08 nm² of the interface, 8.5 Å from its images. Its size is fixed, and its second interface, whose atoms are held, is 12.2 Å away across the CuAl2. The learned potential PET-MAD proposed forms at the interface from 102 starts. r²SCAN relaxed 8 of those forms, mostly the likeliest to be lowest. The perfect crystal, in a cell of 96 sites, was searched likewise. A guest beside a vacancy wasn't tried, and a large one may lie lower there. Nor was it tried on the sites of the SiO2 or inside that, where it may lie lower. Relaxations ran to 0.015 eV/Å, looser than the program's default, on 4 k-points with a Gaussian smearing of 0.25 eV. Each energy is a single point on 22 k-points, at a smearing of 0.15 eV, with a search for lower electronic states, extrapolated to no smearing. In those the program solves a few k-points and interpolates to the rest, which isn't its default, and the search's trials take a coarser mesh. The other cells' meshes are about as dense. The other methods are such single points on r²SCAN's lowest structures, scaled to their own volume of CuAl2: PBEsol (510 eV, lengths × 1.0011) and RPBE (510 eV, lengths × 1.0199). Neighbours are an element's atoms up to 1.25 times as far as its nearest. A Bader charge is left out where the program warned that the basins are ill-defined. A segregation energy is a form's energy less that of the guest's lowest form in the perfect crystal, so a negative one means that the interface binds it. Whether the guest would dissolve or precipitate isn't tested.", "known_errors": "In our tests on 6 cases at interfaces, twice the area moved the lowest segregation energy by 0.04 eV on average (8% of the mean size, and at most 0.11 eV), and the change in the work of separation by 0.07 eV on average (8% of the mean size, and at most 0.18 eV). Harder searches on other potentials found a form over 0.05 eV lower, in the bulk or at the interface, in none of 20 random cases, and on the faces in 4 of 20. None of those tests had a compound wire or SiO2. ", "lab_check": "Too few measurements could be compared to pass or fail our segregation energies at interfaces. Against the only one, a loosely measured enthalpy at Al's interface with Al₂O₃, r²SCAN bound the guest too weakly, by 57% of the measured size.", "clean_interface": {"method": "r²SCAN", "surface_cells_of_wire_and_partner": [3, 5], "angle_between_their_shortest_lattice_vectors_deg": 15.0, "wire_strain_percent": 0, "partner_principal_strains_percent": [3.5, -0.4], "wire_thickness_A": 12.2, "partner_thickness_A": 10.4, "wire_atoms_in_a_full_layer": 18, "wire_atoms_added_at_the_interface": 0, "wires_outer_layers": [{"atoms": 18, "spacing_from_the_partners_first_layer_A": 1.9}], "pairs_across_the_interface": {"Al-O": {"shortest_A": 1.76, "within_2.24_A": {"pairs_per_nm2": 16.7, "mean_A": 1.89}}, "Al-Si": {"shortest_A": 2.87}, "Cu-O": {"shortest_A": 3.07}, "Cu-Si": {"shortest_A": 4.09}}, "work_of_separation_J_m2": 5.77, "work_of_adhesion_against_a_perfect_face_J_m2": 5.77, "work_of_parting_one_layer_within_the_wire_J_m2": 2.42, "bonds_that_the_partners_bare_face_formed_A": {"O-O": [1.45, 1.6, 1.61, 1.61]}, "partner": "Every layer of it has distorted, by 0.38 to 1.07 Å.", "found_by": "learned potentials' searches over translations and the number of the wire's formula units, with the lowest forms relaxed in r²SCAN. The orientation and termination were chosen, and the interface was kept sharp."}, "doubts": ["Some of these results are doubtful; see the notes after them."], "in_the_perfect_crystal": [{"form": "in place of Al", "r²SCAN": {"site_without_the_guest": {"neighbours": "4 Cu at a mean 2.56 Å and 11 Al at a mean 3.04 Å", "Voronoi_volume_A3": 15.6}, "guest_to_neighbours_A": {"Cu": [2.57, 2.57, 2.57, 2.57], "Al": [2.62, 2.72, 2.73, 3.06, 3.06, 3.06, 3.07, 3.12, 3.12, 3.21, 3.21]}, "guest_Voronoi_volume_A3": 15.1, "largest_move_of_the_host_A": 0.13, "guest_Bader_charge_e": -0.35}}], "at_the_interface": [{"form": "in place of Al, 1.6 Å from the plane", "such_places_per_nm2": 0.93, "r²SCAN": {"site_without_the_guest": {"neighbours": "1 O at a mean 1.98 Å, 2 Cu at a mean 2.50 Å and 7 Al at a mean 2.93 Å", "Voronoi_volume_A3": 15.7}, "guest_off_that_site_A": 0.9, "guest_to_neighbours_A": {"Al": [2.43, 2.45, 2.48, 2.54, 2.55, 2.58], "Cu": [2.48, 2.52], "O": [3.29, 3.42, 3.71, 3.76, 4.06]}, "guest_Voronoi_volume_A3": 15.3, "largest_move_of_the_host_A": 0.61, "guest_Bader_charge_e": -1.7, "segregation_energy_eV": -0.47}}, {"form": "in place of Al, 1.2 Å from the plane (the tightest site)", "such_places_per_nm2": 0.93, "r²SCAN": {"site_without_the_guest": {"neighbours": "1 O at a mean 1.93 Å, 2 Cu at a mean 2.55 Å and 7 Al at a mean 2.74 Å", "Voronoi_volume_A3": 13.5}, "guest_off_that_site_A": 0.42, "guest_to_neighbours_A": {"Al": [2.46, 2.48, 2.5, 2.51, 2.56, 2.7, 2.85], "Cu": [2.5, 2.66], "O": [2.83, 3.16]}, "guest_Voronoi_volume_A3": 13.7, "largest_move_of_the_host_A": 0.55, "segregation_energy_eV": -0.46}}, {"form": "off its site, 1.6 Å from the plane, with one Al site left empty 2.7 Å away", "such_places_per_nm2": 0.93, "r²SCAN": {"site_without_the_guest": {"neighbours": "1 O at a mean 1.90 Å, 1 Cu at a mean 2.38 Å and 4 Al at a mean 2.74 Å", "Voronoi_volume_A3": 16.5}, "guest_off_that_site_A": 2.74, "guest_to_neighbours_A": {"Al": [2.34, 2.43, 2.45, 2.46, 2.46, 2.6], "Cu": [2.56, 2.97]}, "guest_Voronoi_volume_A3": 14.5, "largest_move_of_the_host_A": 1.0, "guest_Bader_charge_e": -2.06, "segregation_energy_eV": -0.42}}, {"form": "in place of Al, 1.7 Å from the plane", "such_places_per_nm2": 0.93, "r²SCAN": {"site_without_the_guest": {"neighbours": "1 O at a mean 1.86 Å and 2 Cu at a mean 2.38 Å", "Voronoi_volume_A3": 14.5}, "guest_off_that_site_A": 0.65, "guest_to_neighbours_A": {"Cu": [2.35, 2.37], "Al": [2.48, 2.56, 2.65, 2.7, 2.71, 2.94, 3.09], "O": [2.76, 2.87]}, "guest_Voronoi_volume_A3": 14.7, "largest_move_of_the_host_A": 0.5, "segregation_energy_eV": -0.27}}, {"form": "in place of Al, 3.5 Å from the plane", "such_places_per_nm2": 0.93, "r²SCAN": {"site_without_the_guest": {"neighbours": "4 Cu at a mean 2.58 Å and 10 Al at a mean 3.03 Å", "Voronoi_volume_A3": 16.2}, "guest_to_neighbours_A": {"Cu": [2.48, 2.49, 2.64, 2.92], "Al": [2.52, 2.6, 2.71, 2.89, 2.89, 3.0, 3.11]}, "guest_Voronoi_volume_A3": 15.3, "largest_move_of_the_host_A": 0.22, "segregation_energy_eV": -0.2}}, {"form": "in place of Al, 3.1 Å from the plane", "such_places_per_nm2": 0.93, "r²SCAN": {"site_without_the_guest": {"neighbours": "4 Cu at a mean 2.58 Å and 9 Al at a mean 3.06 Å", "Voronoi_volume_A3": 16.9}, "guest_off_that_site_A": 1.03, "guest_to_neighbours_A": {"Al": [2.45, 2.49, 2.52, 2.61], "Cu": [2.49, 2.49, 2.54, 2.55]}, "guest_Voronoi_volume_A3": 15.9, "largest_move_of_the_host_A": 0.55, "segregation_energy_eV": -0.16}}, {"form": "in place of Al, 3.3 Å from the plane (the roomiest site)", "such_places_per_nm2": 0.93, "r²SCAN": {"site_without_the_guest": {"neighbours": "4 Cu at a mean 2.59 Å and 8 Al at a mean 3.07 Å", "Voronoi_volume_A3": 17.8}, "guest_off_that_site_A": 0.4, "guest_to_neighbours_A": {"Cu": [2.48, 2.56, 2.69, 2.9], "Al": [2.57, 2.62, 2.76, 2.82, 3.04, 3.1, 3.13]}, "guest_Voronoi_volume_A3": 16.9, "largest_move_of_the_host_A": 0.13, "segregation_energy_eV": 0.1}}], "lowest_form": {"segregation_energy_eV": {"r²SCAN": -0.47, "PBEsol": -0.39, "RPBE": -0.48}, "agreement": "The methods agree on the sign. In r²SCAN, PBEsol and RPBE the interface binds the guest. They span 0.09 eV, or 19% of the largest."}, "cohesion": {"method": "The cell is parted between its two materials by 13 Å of vacuum, with a dipole correction, and relaxed. The change in the work of separation is the guest's energy on the faces less that in its lowest form at the interface (Rice and Wang's measure), so a positive one strengthens it and a negative one embrittles it. This is ideal brittle parting, with no plasticity, and it matters only as far as the guest gathers there. r²SCAN relaxed 13 of the potential's forms on the faces. The two materials stay joined at the cell's second interface.", "lab_check": "This sort missed its lab check, of the sign of a guest's effect on adhesion. With the guest in the lowest form that counted on either face, r²SCAN (in some cases r²SCAN+rVV10) had the right sign in 12 of 13 cases where it lowers a measured adhesion, and in 6 of 11 where it raises one (3 of 11 before we found values on oxides' faces unsound, and stopped counting them). With the guest kept on the wire's face those were 9 of 13 and 9 of 11. Most of the measurements are loose, and a bare face can be far more reactive than a real one.", "doubts": ["The bare oxygen-rich face is far more reactive than a real one, and the lowest way of pairing its oxygens wasn't searched for.", "Some of these results are doubtful; see the notes after them."], "with_the_guest_on_the_face_of_the_wire": {"form": "in place of Al, 2.5 Å beneath the outermost plane of the face of CuAl2", "r²SCAN": {"site_without_the_guest": {"neighbours": "4 Cu at a mean 2.58 Å and 11 Al at a mean 2.99 Å", "Voronoi_volume_A3": 15.1}, "guest_to_neighbours_A": {"Al": [2.53, 2.68, 2.69, 2.74, 2.86, 2.87, 2.95, 3.09], "Cu": [2.56, 2.57, 2.68, 2.84]}, "guest_Voronoi_volume_A3": 14.5, "largest_move_of_the_host_A": 0.26, "change_in_work_function_eV": 0.05, "segregation_energy_eV": -0.26}, "change_in_work_of_separation_eV_per_guest": {"r²SCAN": 0.21, "PBEsol": 0.12, "RPBE": 0.19}, "at_this_coverage": {"r²SCAN": {"J_m2": 0.03, "percent_of_the_clean_work": 0.5}}, "agreement": "The methods agree on the sign. In r²SCAN, PBEsol and RPBE it raises the work of this parting, which may not be the easiest. They span 0.09 eV, or 43% of the largest."}, "with_the_guest_on_the_face_of_the_other_material": "No value is given. That parting may be the easier one.", "notes_on_the_results": {"doubts": ["In r²SCAN, PBEsol and RPBE, on the faces, the cell without the guest is magnetic, and the guest can change its moments.", "The clean CuAl2 parts more easily within itself, so this isn't where the joint would break, and its own atoms may also gain by staying on the other face.", "So its faces are metastable, and the value of a guest that disturbs them is unsure by up to about 2.6 eV."]}}, "structure": {"about": "The lowest form at the interface, relaxed in r²SCAN, in Å, from the guest outwards. The interface is normal to z.", "cell": [[6.001, 6.001, 0.0], [-12.001, 6.001, 0.0], [0.117, 0.661, 22.618]], "atoms": "Cu 0.00 0.00 0.00; Al -1.76 1.62 0.39; Al -2.13 -1.08 0.55; Al 1.29 -1.18 -1.76; Cu 2.26 0.96 -0.36; Cu -0.69 -2.30 -0.79; Al 0.27 1.93 -1.62; Al 0.71 2.11 1.25; Al -1.63 -0.09 -2.00; O -0.04 1.72 2.81; O 0.94 -2.46 2.18; Al 0.85 -3.32 0.66; O -2.16 -2.33 1.90; Cu 2.22 0.82 -2.90; O -2.56 1.74 2.13; Cu -3.74 0.49 -0.57; Cu -0.76 -2.20 -3.09; Cu -0.94 3.93 -0.29; O 1.98 -0.37 3.53; Si -1.51 1.93 3.37; Si 2.15 -1.89 3.03; Al 0.19 -0.13 -4.18; Al -2.95 2.82 -1.70; O 1.33 3.74 2.03; O 3.47 -1.97 2.03; Al 4.20 -0.18 -1.75; Al -2.79 -3.15 -1.77; Al 4.48 -0.61 1.16; Al 0.18 -4.29 -1.92; Al 4.17 2.07 0.72; Al -4.22 1.81 1.38; Cu -0.88 3.81 -2.83; Al 3.23 -3.04 -1.92; Al -1.79 1.76 -4.15; Cu -3.80 0.76 -2.99; O -1.84 0.89 4.54; O 2.78 2.14 3.69; Al 1.23 2.82 -4.08; Si -3.35 -2.42 3.01; Al -2.85 -1.29 -4.17; Si 2.47 0.80 4.54; Al 3.87 -3.45 0.89; Al -4.83 -1.29 -1.81; Al -5.21 -0.87 0.92; Al 1.29 -3.09 -4.22; O -3.35 -1.21 4.06; Cu 2.32 -4.87 -0.51; Al 3.22 -1.19 -4.20; O -1.79 3.41 3.96; Cu 5.20 -2.16 -0.64; O -5.19 0.48 2.24; O 2.37 -2.84 4.34; Si -2.52 -0.40 5.20; Cu 2.20 0.78 -5.34; Cu -0.74 -2.18 -5.45; O 1.36 1.17 5.65; O -1.38 -1.38 5.75; Al 4.29 1.70 -4.10; Al -2.35 5.70 0.98; Al -5.75 1.78 -1.71; Cu 2.24 -5.15 -2.96; O 5.94 -0.90 2.23; Cu 5.28 -2.17 -3.03; O 3.83 0.28 5.25; Cu -0.80 3.78 -5.26; Si 1.50 -4.03 5.01; Al -1.73 -0.15 -6.38; O -3.63 5.21 2.14; O 0.16 3.56 5.70; Si -1.09 4.37 5.04; Cu -3.84 0.80 -5.51; Al 1.15 -1.14 -6.58; O 0.29 -3.41 5.89; Al 0.22 1.80 -6.58; Al -2.91 4.74 -4.05; Al -4.73 2.82 -4.20; Si 0.69 2.30 6.58; Si -0.51 -2.29 6.76; Al -5.87 -0.13 -4.14; Si -6.45 0.91 3.19; O -3.54 0.08 6.34; Al 7.01 -1.85 0.94; Al 4.28 -4.21 -4.18; Al 7.22 -1.07 -1.68; Al 6.21 -0.15 -4.21; O -0.50 1.55 7.39; O -6.12 2.28 3.93; Al -2.65 -3.34 -6.35; Al -2.90 2.95 -6.45; O 0.52 -1.35 7.56; Si 4.36 -0.75 6.38; Cu 2.18 -5.15 -5.40; Al 3.17 -3.06 -6.42; Al 0.14 -4.19 -6.57; Cu 5.24 -2.14 -5.43; Si 7.18 -0.48 3.22; O 3.11 -1.41 7.14; O -6.67 -0.28 4.25; Al -7.76 -0.07 -1.74; Al 4.12 -0.24 -6.82; Al -4.70 -1.39 -6.30; O 5.14 -2.01 5.76; O 6.97 1.00 3.80; O -7.67 1.14 2.10; O 2.46 -4.95 5.89; O -4.71 2.45 6.14; O -2.10 4.80 6.20; Si -5.58 3.28 5.09; Cu 2.15 0.84 -7.92; O 1.81 2.89 7.59; Si -4.14 1.34 7.17; O -1.57 -2.97 7.80; Si 1.97 -1.27 8.27; Cu -0.81 3.80 -7.73; O 7.32 -1.55 4.42; O -2.98 2.03 8.08; Al -1.53 1.05 -8.67; Si -1.47 1.88 8.65; Al -5.91 1.76 -6.52; Cu -3.53 -0.23 -8.27; Cu 2.60 -1.79 -8.44; O 5.37 0.08 7.34; O 2.28 0.14 9.00; Cu 0.53 -2.95 -8.81; Si -2.98 -2.69 8.54; Cu 2.28 -4.87 -7.87; Cu 0.37 2.20 -9.31; Si -2.95 5.97 6.92; O -3.11 -1.16 9.04; Al 0.79 -0.40 -9.59; Al -3.82 -2.66 -8.44; Al -1.58 -1.69 -9.41; O -5.35 0.78 8.08; Cu 5.21 -2.29 -7.93; Cu 4.34 1.90 -8.59; O -0.81 3.21 9.27; O 2.08 -2.46 9.33; Al 7.20 -1.11 -6.69; O -1.51 0.72 9.78; Al -7.84 -0.25 -6.33; Al -2.42 3.63 -9.48; Cu -5.39 1.36 -8.86; Si 6.54 -0.20 8.43; Si -2.61 -0.34 10.35; O 2.94 2.47 9.98; Si 2.50 0.91 10.40; Al 6.15 0.26 -8.86; Si 1.31 -3.64 10.14; Cu -3.42 1.44 -10.26; Al 4.20 -1.10 -10.04; O 7.84 -0.81 7.68; Al 3.03 -3.67 -10.03; O -0.12 -3.18 10.63; Si -6.75 0.89 8.89; O -7.98 0.83 7.87; O 5.91 -1.22 9.50; O 1.13 0.04 -11.27; Si -0.85 4.22 10.55; Al -5.03 -0.93 -10.21; Al -7.41 0.12 -8.86; O -2.05 -2.06 -11.21; O 7.08 1.14 9.11; O 0.36 3.61 -11.12; O -3.81 0.43 11.11; O -2.23 3.12 -11.19; Al -1.70 -3.98 -11.11; O 3.90 0.75 11.26; O -6.79 2.28 9.68; Al 6.96 -2.25 -9.63; O -6.95 -0.28 9.95; Si 5.61 -2.42 10.52; O 4.20 -2.65 -11.14; O 2.23 -4.65 -11.28; O -5.26 2.75 -11.10; Cu 8.35 -0.26 -9.86"}, "notes_on_the_results": {"doubts": ["Some forms at the interface were set aside, since their host stayed below the clean cell's energy without the guest. So that cell isn't its own lowest form."]}, "run_times": ["relaxations with the learned potential PET-MAD, which propose the guest's sites, 3 runs (96 to 175 atoms): 45 to 1,477 s each on 16 vCPUs (AMD EPYC).", "r²SCAN relaxation, 17 runs (96 to 175 atoms): 90 to 492 s each on 8 vCPUs (AMD EPYC).", "r²SCAN single point, with a search for lower electronic states, in the DFT code, 2 runs (96 atoms): 303 to 378 s each on 8 vCPUs (AMD EPYC).", "PBEsol stresses of the perfect crystal, for its lattice, in the DFT code (6 atoms): 51 s on 16 vCPUs (AMD EPYC).", "PBEsol single point, with a search for lower electronic states, in the DFT code, 2 runs (96 atoms): 138 to 140 s each on 8 vCPUs (AMD EPYC).", "RPBE stresses of the perfect crystal, for its lattice, in the DFT code (6 atoms): 49 s on 16 vCPUs (AMD EPYC).", "RPBE single point, with a search for lower electronic states, in the DFT code, 2 runs (96 atoms): 136 to 143 s each on 8 vCPUs (AMD EPYC).", "r²SCAN single point, with a search for lower electronic states, in the DFT code, 3 runs (175 atoms): 36 to 96 s each on one H100.", "r²SCAN single point, with a search for lower electronic states, in the DFT code, 9 runs (175 atoms): 33 to 113 s each on one H200.", "PBEsol single point, with a search for lower electronic states, in the DFT code, 5 runs (175 atoms): 20 to 72 s each on one H200.", "RPBE single point, with a search for lower electronic states, in the DFT code, 4 runs (175 atoms): 29 to 68 s each on one H200.", "RPBE single point, with a search for lower electronic states, in the DFT code (175 atoms): 30 s on one H100.", "r²SCAN relaxation, 2 runs (175 atoms): 35 to 36 s each on one H200.", "r²SCAN relaxation, 13 runs (175 atoms): 826 to 1,536 s each on 16 vCPUs (AMD EPYC, Intel Xeon)."]}